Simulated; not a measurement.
{"formula": "BaIrZnGa2", "space_group": "P4/mmm", "property": "plasma frequency and Fermi velocity", "method": {"name": "r²SCAN", "program": "The DFT code and BoltzTraP2 26.3.1", "known_error": "In our tests on 28 metals, its plasma frequencies missed the measured ones by 13% in the median and were mostly too high, most of all in the magnets Fe and FeSn, at 1.7 and 2.6 times the measured."}, "notes": ["BoltzTraP2 interpolated the bands from 180 irreducible k-points. The sums over the Fermi surface are at 300 K, without spin–orbit coupling. The plasma frequency is Drude's, unscreened. All electrons are taken to have one mean free path λ, which isn't calculated. Correlations that make electrons heavier are left out."], "values": {"plasma_frequency_eV": 2.88, "rms_fermi_velocity_1e5_m_per_s": 3.41, "resistivity_times_mean_free_path_1e-16_ohm_m2": 21.9, "lowest_plasma_frequency_eV": 2.83, "highest_plasma_frequency_eV": 2.9, "resistivity_times_mean_free_path_along_best_axis_1e-16_ohm_m2": 21.0, "resistivity_times_mean_free_path_along_worst_axis_1e-16_ohm_m2": 23.9}, "structure": {"cell": {"a": 4.811, "c": 4.924}, "sites": [["Ba", "1a", 0, 0, 0], ["Ir", "1d", 0.5, 0.5, 0.5], ["Zn", "1c", 0.5, 0.5, 0], ["Ga", "2e", 0, 0.5, 0.5]], "relaxed_in": "r²SCAN", "starting_structure": "a calculated one from the Open Quantum Materials Database"}, "ground_state": {"method": "r²SCAN", "program": "dft", "energy_above_hull_meV_per_atom": 0, "magnetic_order": "none"}, "notes_on_the_results": {"notes": ["The plasma frequency is 2.90 eV in the ab plane and 2.83 along c, with a root mean square of 2.88. On their own k-mesh, these sums have 0.62 states per eV and atom at the Fermi level.", "The resistivity times λ is 21.0 × 10⁻¹⁶ Ω m² in the ab plane and 23.9 along c, with a harmonic mean of 21.9."]}, "run_times": {"this_property": ["r²SCAN single point with band energies, 3 runs (5 atoms, 392 k-points): from 12 s (bands at 75 k-points) to 22 s (bands at 320 k-points) on 4 vCPUs (AMD EPYC), summing to 47 s.", "BoltzTraP2, band interpolation and Boltzmann transport, 2 runs (5 atoms, 3 bands): 3 s (75 irreducible k-points) and 4 s (180 irreducible k-points) on 4 vCPUs (Intel Xeon).", "Together these used 3.6 vCPU-minutes."]}}